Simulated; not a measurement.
{"step": "CHCCHCHCCH2C* → CHCCHCHC* + CH2C*", "face": "Ir(100)", "about": "Part of a network of reactions for the thermal atomic layer deposition of Ir on itself. The slab was cut from the crystal at rev-vdW-DF2's lattice (a = 3.859 Å), and is 7.7 Å thick, with its lowest 60% of atoms held. In rev-vdW-DF2 its surface energy is 22% above that of the lowest face that was tried, (111). In rev-vdW-DF2's tests of this slab with Cl, CO and an adatom, a finer k-mesh than the energies' moved an energy of adsorption by up to 0.009 eV (0.5%), a wider cell (where the site was the same) by 0.02 eV (0.9%), and more held layers by 0.06 eV (3.3%), where the percentages are of those energies' mean size. This face is as it was cut. A real clean Ir(100) takes on a denser, nearly hexagonal top layer, which many adsorbates undo, and which wasn't calculated.", "method": "Plane-wave PAW DFT in our DFT code. rev-vdW-DF2 made the structures and vibrations, from starts that learned potentials proposed, and r²SCAN+rVV10, optB88-vdW and RPBE are single points on those structures. optB88-vdW is close kin to rev-vdW-DF2, so their agreement shows little, and RPBE has no dispersion, so it binds large fragments too weakly. A star marks what is adsorbed. Each fragment is alone in its cell on a clean face, where a film that grows is crowded and rough. Energies are electronic, with no zero-point energy unless they say so. The slab is Ir80, with its lowest 48 atoms held, in a cell of 1.19 nm² by 25 Å, with a dipole correction. Its k-mesh is 2×2 shifted for structures and 3×3 shifted for energies, which are extrapolated from a Gaussian smearing of 0.2 eV. Each energy had a search for lower electronic states. rev-vdW-DF2's also tested for a magnet, and the other methods have spin only where it found one. Wavenumbers are with the slab held still, so by the reduced mass the stretch of a bond to one of its atoms is too low, by up to about half where that atom is much the lighter. Reactants and products are each at their lowest found, and apart, from runs that aren't among those timed here. Atoms count as bonded within 1.22 times the sum of their covalent radii plus 0.1 Å, and hollows of different stacking aren't told apart.", "search": "The learned potential PET-MAD began 18 scans and 40 guesses with the bonds half made, and refined the lowest, which it also tried at 24 other places. Another learned potential climbed from 32 copies of the lowest tops. DFT tried 3 of the lowest paths, and a lower one may exist. Moves between sites and conformers are taken to be faster than the step. One calculator jumped between all these structures, which is the likely cause of any warning on its trajectory's energy.", "known_errors": ["Against 15 barriers of small molecules on Ru, Rh, Ir and NiAl, derived from measurements (three are those of functionals that match molecular beams, one of them RPBE), the mean absolute error was 0.41 eV (46% of the mean size) in rev-vdW-DF2, 0.50 (55%) in r²SCAN+rVV10, 0.35 (39%) in optB88-vdW and 0.16 (18%) in RPBE. On average rev-vdW-DF2 put the 7 from the gas 0.56 eV (77%) too low, the 5 splittings on the surface 0.29 eV (31%) too low and the 3 recombinations 0.28 eV (22%) too high. In rev-vdW-DF2, 29 differences between them of over 0.2 eV (0.87 on average) were 58% off, and 86% had the right sign. So rev-vdW-DF2 missed our pass mark (0.2 eV and 25%, with differences under 50% off and 85% right in sign). RPBE met it. Trends between faces are barely tested. No measured case had a halogen, a precursor or a large ligand, or was on Mo or a silicide.", "A random 162 steps were searched again on PET-MAD alone, about three times as hard and from another seed. In rev-vdW-DF2 its top was over 0.1 eV lower (about 14% of a typical barrier) in 24, and that much higher in 11. Only 10 of the lower ones were converged saddles that lead to the products, and those were at most 0.5 eV lower.", "As a test of the program alone, VASP made r²SCAN+rVV10 single points on the same structures for 1099 steps of smaller fragments without spin. Its barriers differed from our DFT code's by a mean 0.004 eV (0.6% of their mean size), and by at most 0.03."], "outcome": "The top is a saddle that was converged on DFT's forces, with a negative curvature along its mode. DFT relaxations from its two sides gave the structures before and after it. Those could stop at 0.05 eV/Å, so either may be a shelf and no true minimum.", "top_above_the_reactants_eV": {"rev-vdW-DF2": 1.16, "r²SCAN+rVV10": 1.24, "optB88-vdW": 1.11, "RPBE": 1.1, "range": "0.14 eV, 12% of their mean size (0.13 eV without RPBE)"}, "reaction_energy_eV": {"rev-vdW-DF2": 0.19, "r²SCAN+rVV10": 0.15, "optB88-vdW": 0.26, "RPBE": 0.14, "range": "0.12 eV, 65% of their mean size (0.11 eV without RPBE)", "signs": "agree"}, "rates": {"about": "By transition-state theory, at kT/h over the highest in free energy of the top and the two sides, with no tunnelling, diffusion or count of equivalent paths. Where two fragments meet, a constant is per site, and is to be multiplied by both coverages. The adsorbate's atoms vibrate harmonically on a rigid slab, with imaginary modes and those under 50 cm⁻¹ raised to that, which understates the entropy of what is loosely bound.", "°C": [200, 300, 400], "forward": {"rev-vdW-DF2_zero_point_change_to_the_top_eV": -0.12, "rev-vdW-DF2_prefactor_over_the_top_at_300_°C_per_s": "2.6e+13", "log10_rate_constant_per_s": {"rev-vdW-DF2": [2.2, 4.3, 5.7], "r²SCAN+rVV10": [1.4, 3.6, 5.2], "optB88-vdW": [2.8, 4.7, 6.1], "RPBE": [2.9, 4.8, 6.2], "range": [1.5, 1.2, 1.0], "range_without_RPBE": [1.4, 1.1, 0.9]}}, "backward": {"rev-vdW-DF2_zero_point_change_to_the_top_eV": -0.02, "rev-vdW-DF2_prefactor_over_the_top_at_300_°C_per_s": "5.1e+12", "log10_rate_constant_per_s": {"rev-vdW-DF2": [2.5, 4.3, 5.6], "r²SCAN+rVV10": [1.4, 3.4, 4.8], "optB88-vdW": [3.9, 5.4, 6.5], "RPBE": [2.7, 4.4, 5.7], "range": [2.5, 2.0, 1.7], "range_without_RPBE": [2.5, 2.0, 1.7]}}}, "in_rev-vdW-DF2": {"apart": {"CHCCHCHCCH2C*": "C to 2 Ir (×4); C to 1 Ir (×2)", "CH2C*": "C to 4 Ir; C to 1 Ir", "CHCCHCHC*": "C to 2 Ir (×3); C to 1 Ir (×2)"}, "along_the_path": {"before": {"eV_against_the_top_on_the_structures_mesh": -1.16, "parting_C2–C5_Å": 1.54, "bonded": "C to 2 Ir (×4); C to 1 Ir (×2)"}, "top": {"eV_against_the_top_on_the_structures_mesh": 0.0, "parting_C2–C5_Å": 2.5, "bonded": "C to 2 Ir (×4); C to 1 Ir (×2)"}, "after": {"eV_against_the_top_on_the_structures_mesh": -0.15, "parting_C2–C5_Å": 3.54, "bonded": "C to 2 Ir (×4); C to 1 Ir (×2)"}}, "at_the_top": {"bonds_to_the_slab_Å": {"C1–Ir(s)": [1.98, 2.0], "C5–Ir(s)": [1.9, 2.07], "C6–Ir(s)": [2.31], "C8–Ir(s)": [2.19], "C10–Ir(s)": [2.04, 2.16], "C11–Ir(s)": [2.09, 2.13]}, "own_bonds_Å": {"C1–C2": 1.36, "C5–C6": 1.41, "C6–C8": 1.48, "C8–C10": 1.44, "C10–C11": 1.47}, "bader_charge_e": -0.87, "bader_charges_e": {"C1": -0.3, "C2": -0.04, "C5": -0.29, "C6": -0.03, "C8": -0.07, "C10": -0.21, "C11": -0.23}, "work_function_eV": {"clean": 5.81, "with_it": 4.91}, "d_band_centre_of_the_bonded_atoms_when_clean_eV": -2.02, "largest_move_of_a_slab_atom_Å": 0.17, "wavenumbers_cm-1": "232i 189 197 267 314 342 364 380 421 431 449 461 472 508 516 610 654 734 786 820 874 946 964 1048 1070 1190 1219 1314 1320 1374 1450 2970 3006 3024 3063 3095", "structure_Å": "C1 0.00 0.00 1.52; C2 -0.04 0.50 2.78; H3 0.88 0.60 3.37; H4 -0.99 0.62 3.31; C5 -0.12 2.62 1.47; C6 0.83 3.41 2.16; H7 1.44 2.95 2.94; C8 0.88 4.88 2.13; H9 1.56 5.33 2.86; C10 -0.06 5.76 1.47; C11 -0.04 7.22 1.52; H12 -0.02 7.74 2.49; Ir(s) -1.37 -0.24 0.08; Ir(s) 1.36 -0.25 0.09; Ir(s) -1.44 2.50 0.11; Ir(s) 1.46 2.49 0.14; Ir(s) 1.50 5.22 0.06; Ir(s) -1.42 5.23 0.05; Ir(s) -1.36 7.92 0.05; Ir(s) 1.35 7.92 0.06"}}, "run_times": ["a search for a fragment's poses with the learned potential PET-MAD (92 atoms): 832 s on 16 vCPUs (AMD EPYC).", "a search for a step's saddles with the learned potential PET-MAD (92 atoms): 558 s on 16 vCPUs (AMD EPYC).", "rev-vdW-DF2 search for a saddle and its ends in our DFT code, with the learned potential PET-MAD choosing the steps (92 atoms): 1,153 s on 16 vCPUs (Intel Xeon).", "rev-vdW-DF2 relaxation of a slab in our DFT code (80 atoms): 58 s on 16 vCPUs (Intel Xeon).", "rev-vdW-DF2 single point on a slab in our DFT code, with a search for lower electronic states, 3 runs (80 to 92 atoms): 29 to 641 s each on 16 vCPUs (AMD EPYC).", "r²SCAN+rVV10 single point on a slab in our DFT code, with a search for lower electronic states, 2 runs (80 to 92 atoms): 193 to 778 s each on 16 vCPUs (AMD EPYC, Intel Xeon).", "optB88-vdW single point on a slab in our DFT code, with a search for lower electronic states, 2 runs (80 to 92 atoms): 49 to 73 s each on 16 vCPUs (AMD EPYC).", "RPBE single point on a slab in our DFT code, with a search for lower electronic states, 2 runs (80 to 92 atoms): 56 to 120 s each on 16 vCPUs (AMD EPYC, Intel Xeon).", "searches for saddles and their ends with a learned potential, and not DFT (92 atoms): 17 s on one shared H100.", "rev-vdW-DF2 force constants of an adsorbate by finite differences in our DFT code, 2 runs (92 atoms): 1,385 to 1,554 s each on 16 vCPUs (Intel Xeon)."]}